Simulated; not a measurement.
{"formula": "CaF2", "space_group": "Fm-3m", "property": "a dopant's or impurity's charge states, levels and formation energy", "of": {"defect": "Pb on Ca's site"}, "series": ["Guests on Ca's site in CaF2 (Fm-3m)", "Pb on Ca's site in different crystals"], "results": {"r²SCAN": {"method": {"name": "r²SCAN supercell at one k-point, searched from several starting structures in PBEsol, corrected for its size, and set against HSE06's band edges, with the energies of the states that are stable or nearly so from a larger supercell of 117 atoms", "program": "VASP 6.6.1 for the supercells and the alignment of the band edges, and our DFT code for the host's permittivities, gap in HSE06 and competing phases, with our own scripts for the search, the relaxations and the size correction", "known_error": "As it's run here, against 16 measured levels of s and p elements on a site (12 in Si or Ge), this method was 0.09 eV off on average, or 7% of the gap (34% at worst), where guessing mid-gap is 31% off. That passed our mark. It gave no value for 2 more. The tests of the method as it's run here weren't blind: the calculation, and our rules for which values count, were refined after results on those cases had been seen, though nothing was fitted to them. Formation energies were checked only for 8 interstitial 3d metals in Si, and were 0.43 eV (16%) from measured ones on average, and mostly too low.", "formation_energies": "They are VASP's, all lowered by 0.01 eV, which is our DFT code's difference from it on single points at a charge of 0, each with its own elements. That is because VASP's PAW files here are lighter. At a charge of −4 the shifted energy still lies about 0.19 eV above our DFT code's."}, "values": {"host_band_gap_in_HSE06_eV": 9.44, "stable_charges": [2, 1, 0, -2, -3, -4], "further_charges_may_be_stable": true, "transition_levels": [{"charges": "+2/+1", "above_valence_band_eV": 2.56, "below_conduction_band_eV": 6.88}, {"charges": "+1/0", "above_valence_band_eV": 2.68, "below_conduction_band_eV": 6.77}, {"charges": "0/-2", "above_valence_band_eV": 8.41, "below_conduction_band_eV": 1.04}, {"charges": "-2/-3", "above_valence_band_eV": 8.66, "below_conduction_band_eV": 0.79}, {"charges": "-3/-4", "above_valence_band_eV": 9.17, "below_conduction_band_eV": 0.27}], "formation_energy_with_fermi_level_at_valence_band_top_eV": {"+2": -4.93, "+1": -2.37, "0": 0.31, "-1": 8.97, "-2": 17.12, "-3": 25.78, "-4": 34.96}, "formation_energy_with_fermi_level_in_mid_gap_eV": 0.31, "growth_for_these_energies": {"favours_the_defect": "most", "chemical_potentials_from_elements_at_0_K_eV": {"Pb": 0.0, "Ca": -5.04}, "in_equilibrium_with": ["solid PbF₂ from the Materials Project"]}, "unpaired_electrons": {"+2": 0, "+1": 1, "0": 0, "-2": 0, "-3": 1, "-4": null}, "capture_of_a_carrier": {"charge_before": 1, "captures": "electron", "zero_phonon_line_eV": 6.77, "relaxation_energy_eV": 1.75, "mean_phonon_energy_meV": 54, "huang_rhys_factor": 32.4, "classical_barrier_to_nonradiative_capture_eV": 3.6, "emission_peak_if_radiative_eV": 5.02, "emission_width_at_300_K_eV": 0.82}}, "bader_charges": {"method": "Bader's partition of r²SCAN's density in our DFT code, on VASP's structures and spins, in units of e. They are usually much smaller than formal charges.", "by_the_cell's_charge": {"+2": {"guest": 2.52, "atom_that_it_replaces": 1.69, "nearest_neighbours": [{"element": "F", "count": 8, "mean_charge": -0.75, "in_the_perfect_crystal": -0.85}]}, "+1": {"guest": 2.03, "atom_that_it_replaces": 1.69, "nearest_neighbours": [{"element": "F", "count": 8, "mean_charge": -0.79, "in_the_perfect_crystal": -0.85}]}, "0": {"guest": 1.61, "atom_that_it_replaces": 1.69, "nearest_neighbours": [{"element": "F", "count": 8, "mean_charge": -0.84, "in_the_perfect_crystal": -0.85}]}, "−2": {"guest": 0.28, "atom_that_it_replaces": 1.69, "nearest_neighbours": [{"element": "F", "count": 6, "mean_charge": -0.85, "in_the_perfect_crystal": -0.85}]}, "−3": {"guest": -0.46, "atom_that_it_replaces": 1.69, "nearest_neighbours": [{"element": "F", "count": 4, "mean_charge": -0.86, "in_the_perfect_crystal": -0.85}]}, "−4": {"guest": -1.17, "atom_that_it_replaces": 1.69, "nearest_neighbours": [{"element": "Ca", "count": 4, "mean_charge": 1.62, "in_the_perfect_crystal": 1.69}, {"element": "F", "count": 8, "mean_charge": -0.87, "in_the_perfect_crystal": -0.85}]}}}, "second_code": {"method": "Our DFT code repeated the stable states in r²SCAN as single points on VASP's structures and spins, with its own PAW files and its own energies of the elements. It then searched each for a lower electronic state, with the spin free and the atoms held. The structures, the band edges, any change in a larger supercell and any hydrogen-like estimate are taken from the first calculation, so those aren't checked.", "levels_above_valence_band": {"(+2/+1)": {"VASP_eV": 2.56, "dft_eV": 2.68, "difference_as_percent_of_the_gap": 1.3}, "(+1/0)": {"VASP_eV": 2.68, "dft_eV": 2.71, "difference_as_percent_of_the_gap": 0.3}, "(0/−2)": {"VASP_eV": 8.41, "dft_eV": 8.37, "difference_as_percent_of_the_gap": -0.4}, "(−2/−3)": {"VASP_eV": 8.66, "dft_eV": 8.61, "difference_as_percent_of_the_gap": -0.6}, "(−3/−4)": {"VASP_eV": 9.17, "dft_eV": 9.11, "difference_as_percent_of_the_gap": -0.6}}, "formation_energy_from_the_elements_in_mid_gap": {"VASP_eV": 5.36, "dft_eV": 5.35, "difference_as_percent": -0.2}, "search_by_charge": {"+2": "It found no state more than 0.05 eV lower.", "+1": "It found no state more than 0.05 eV lower.", "0": "It found no state more than 0.05 eV lower.", "−2": "It found no state more than 0.05 eV lower.", "−3": "It found no state more than 0.05 eV lower.", "−4": "It found no state more than 0.05 eV lower."}}, "g0w0": {"method": "Our DFT code ran G₀W₀ from r²SCAN, without spin–orbit coupling, on the host's own cell, with a k-mesh of 4×4×4, and on the defect's closed shells, with the supercell's 60 sites and one k-point. A closed shell's quasiparticle gives the level with the atoms held, and our own code corrects that for the cell's size, taking its charge as a point. VASP's energy of the relaxation that follows is added where an electron leaves, and subtracted where one arrives. A level that takes several electrons at once is the mean of its steps. These levels weren't converged in the cell's size or checked against measurements, and a d or f level can depend strongly on the functional from which G₀W₀ starts.", "host's_gap_eV": 11.57, "levels": {"(+2/+1)": {"r²SCAN's_level_as_percent_of_HSE06's_gap": 27, "G₀W₀'s_level_above_its_valence_band_eV": 3.62, "as_percent_of_its_gap": 31, "steps": [{"from_charge": 2, "to_charge": 1, "G₀W₀'s_level_with_the_atoms_held_eV": 5.58, "r²SCAN's_relaxation_energy_eV": 1.88, "change_in_a_larger_supercell_eV": -0.07}]}, "(+1/0)": {"r²SCAN's_level_as_percent_of_HSE06's_gap": 28, "G₀W₀'s_level_above_its_valence_band_eV": 3.47, "as_percent_of_its_gap": 30, "steps": [{"from_charge": 0, "to_charge": 1, "G₀W₀'s_level_with_the_atoms_held_eV": 2.07, "r²SCAN's_relaxation_energy_eV": 1.46, "change_in_a_larger_supercell_eV": -0.06}]}, "(0/−2)": {"r²SCAN's_level_as_percent_of_HSE06's_gap": 89, "G₀W₀'s_level_above_its_valence_band_eV": 9.98, "as_percent_of_its_gap": 86, "steps": [{"from_charge": 0, "to_charge": -1, "G₀W₀'s_level_with_the_atoms_held_eV": 11.84, "r²SCAN's_relaxation_energy_eV": 1.43, "change_in_a_larger_supercell_eV": -0.02}, {"from_charge": -2, "to_charge": -1, "G₀W₀'s_level_with_the_atoms_held_eV": 8.13, "r²SCAN's_relaxation_energy_eV": 1.41, "change_in_a_larger_supercell_eV": 0.03}]}, "(−2/−3)": {"r²SCAN's_level_as_percent_of_HSE06's_gap": 92, "G₀W₀'s_level_above_its_valence_band_eV": 10.21, "as_percent_of_its_gap": 88, "steps": [{"from_charge": -2, "to_charge": -3, "G₀W₀'s_level_with_the_atoms_held_eV": 12.06, "r²SCAN's_relaxation_energy_eV": 1.91, "change_in_a_larger_supercell_eV": 0.06}]}}}}, "HSE06": {"method": {"name": "HSE06 supercell at one k-point, with the atoms relaxed from where r²SCAN left them after a search in PBEsol, and corrected for its size, with r²SCAN's changes of energy in a larger supercell of 117 atoms", "program": "Our DFT code, after the semilocal runs in VASP 6.6.1, with our own scripts for the search, the relaxations and the size correction", "known_error": "As it's run here, against 18 measured levels of s and p elements on a site (13 in Si or Ge), this method was 0.08 eV off on average, or 9% of the gap (36% at worst), and mostly too high, where guessing mid-gap is 32% off. That passed our mark. The tests of the method as it's run here weren't blind: the calculation, and our rules for which values count, were refined after results on those cases had been seen, though nothing was fitted to them."}, "values": {"host_band_gap_eV": 9.44, "stable_charges": [2, 0, -2, -3, -4], "further_charges_may_be_stable": true, "transition_levels": [{"charges": "+2/0", "above_valence_band_eV": 2.68, "below_conduction_band_eV": 6.77}, {"charges": "0/-2", "above_valence_band_eV": 8.45, "below_conduction_band_eV": 1.0}, {"charges": "-2/-3", "above_valence_band_eV": 8.77, "below_conduction_band_eV": 0.68}, {"charges": "-3/-4", "above_valence_band_eV": 9.13, "below_conduction_band_eV": 0.31}]}}, "DD-RSH-CAM": {"method": {"name": "DD-RSH-CAM supercell at one k-point, with the atoms relaxed from where r²SCAN left them after a search in PBEsol, and corrected for its size, with r²SCAN's changes of energy in a larger supercell of 117 atoms", "program": "Our DFT code, after the semilocal runs in VASP 6.6.1, with our own scripts for the search, the relaxations and the size correction", "known_error": "As it's run here, against 16 measured levels of s and p elements on a site (13 in Si or Ge), this method was 0.10 eV off on average, or 10% of the gap (42% at worst), and mostly too high, where guessing mid-gap is 31% off. That passed our mark. It gave no value for 2 more. The tests of the method as it's run here weren't blind: the calculation, and our rules for which values count, were refined after results on those cases had been seen, though nothing was fitted to them."}, "values": {"host_band_gap_eV": 13.34, "stable_charges": [2, 0, -2, -3, -4], "further_charges_may_be_stable": true, "transition_levels": [{"charges": "+2/0", "above_valence_band_eV": 5.52, "below_conduction_band_eV": 7.82}, {"charges": "0/-2", "above_valence_band_eV": 11.2, "below_conduction_band_eV": 2.15}, {"charges": "-2/-3", "above_valence_band_eV": 11.44, "below_conduction_band_eV": 1.91}, {"charges": "-3/-4", "above_valence_band_eV": 11.93, "below_conduction_band_eV": 1.42}]}}}, "agreement": "The functionals r²SCAN, HSE06 and DD-RSH-CAM agree that this defect can turn positive (a donor level) or negative (an acceptor level), but not on its charges: in r²SCAN it is stable at a charge of +2, +1, 0, −2, −3 and −4; in HSE06 and DD-RSH-CAM at +2, 0, −2, −3 and −4. A level counts here however deep it is, and needn't dope the crystal. Further charges may be stable in each. Of the levels that can be compared, (+2/0) differs most: HSE06 and DD-RSH-CAM put it 28% and 41% of the way up their gaps, and differ by 13% of the gap. These results aren't independent: the hybrids start from r²SCAN's structures and spins, or from each other's, and try no other charge, and r²SCAN takes HSE06's band edges.", "formation_energy_from_the_elements_in_mid_gap": {"about": "The guest comes from its element at 0 K, and any atom that it replaces returns to its own, so no compound limits their chemical potentials. The Fermi level is in the middle of HSE06's gap, and each method has its own lowest charge there. The elements have r²SCAN's structures and magnetic orders in each method, but for weak moments and moves worth under 0.05 eV, and any change that r²SCAN found in a larger supercell is added in each. Unless it's noted otherwise, the r²SCAN and rev-vdW-DF2 values are VASP's, shifted by our DFT code's difference from it on single points in r²SCAN. The HSE06 value comes from the same code and supercells as its levels, with no dispersion forces. The rev-vdW-DF2 value comes from single points in VASP on r²SCAN's structures and spins, at each charge within 0.5 eV of the lowest in r²SCAN. HSE06's and rev-vdW-DF2's formation energies haven't been checked against measurements.", "r²SCAN": {"program": "VASP, shifted towards our DFT code", "charge": 0, "energy_eV": 5.35}, "HSE06": {"program": "our DFT code", "charge": 0, "energy_eV": 5.46, "by_charge_with_fermi_level_at_valence_band_top_eV": {"+2": 0.11, "0": 5.46, "−2": 22.36, "−3": 31.12, "−4": 40.26}}, "rev-vdW-DF2": {"program": "VASP, shifted towards our DFT code", "charge": 0, "energy_eV": 5.27}, "agreement": {"on_the_sign": "they agree", "spread_eV": 0.19, "spread_as_percent_of_the_mean_size": 4}}, "explaining_quantities": {"about": "These are for the first supercell, and the charges that came out stable, except those whose energy is only an estimate. Each functional relaxes from the last one's structure, and stops once it's predicted to gain under 8 meV more (16 in r²SCAN, after its first step), so distances may be a few hundredths of an Å off its own minimum, or still the last one's. One k-point can split bonds that should be equal, by as much as 6% for a soft centre in a narrow gap, and so a splitting of that size doesn't show a real distortion. A guest's move off its site may be false too. Orbitals are Kohn–Sham ones at the supercell's one k-point, which misses the band edges, and count from that functional's own valence-band top with no correction for the cell's charge, so they aren't transition levels. The nearest atoms needn't all be bonded.", "host_band_edges_on_r²SCAN's_structure_with_the_mean_potentials_aligned": {"r²SCAN": {"valence_band_top_eV": 0.0, "conduction_band_bottom_eV": 8.04}, "HSE06": {"valence_band_top_eV": -1.04, "conduction_band_bottom_eV": 8.41}}, "host_static_permittivity_in_r²SCAN_principal_values": [7.2, 7.2, 7.2], "r²SCAN": {"moments_and_shares": "within VASP's atomic spheres", "nearest_atoms_of_the_replaced_atom_Å": {"F": [2.35, 2.35, 2.35, 2.35, 2.35, 2.35, 2.35, 2.35]}, "by_charge": {"+2": {"nearest_atoms_Å": {"F": [2.2, 2.2, 2.2, 2.2, 2.2, 2.2, 2.2, 2.2]}, "guest_off_its_site_Å": 0.0, "largest_move_of_a_host_atom_Å": 0.16, "the_cell's_moment_μB": 0, "highest_filled_orbital": {"eV": -0.18, "percent_on_the_guest": 0}, "lowest_empty_orbital": {"eV": 2.91, "percent_on_the_guest": 44}}, "+1": {"no_atom_moved_in_this_functional": true, "nearest_atoms_Å": {"F": [2.33, 2.33, 2.33, 2.33, 2.34, 2.34, 2.34, 2.34]}, "guest_off_its_site_Å": 0.01, "largest_move_of_a_host_atom_Å": 0.06, "the_cell's_moment_μB": 1, "moment_on_the_guest_μB": 0.38, "highest_filled_orbital": {"eV": 1.85, "percent_on_the_guest": 41}, "lowest_empty_orbital": {"eV": 2.45, "percent_on_the_guest": 43}}, "0": {"no_atom_moved_in_this_functional": true, "nearest_atoms_Å": {"F": [2.46, 2.47, 2.47, 2.47, 2.47, 2.47, 2.47, 2.47]}, "guest_off_its_site_Å": 0.0, "largest_move_of_a_host_atom_Å": 0.12, "the_cell's_moment_μB": 0, "highest_filled_orbital": {"eV": 1.6, "percent_on_the_guest": 38}, "lowest_empty_orbital": {"eV": 8.22, "percent_on_the_guest": 44}}, "-2": {"nearest_atoms_Å": {"F": [2.52, 2.52, 2.53, 2.73, 2.73, 2.75, 3.24], "Ca": [3.51]}, "guest_off_its_site_Å": 0.37, "largest_move_of_a_host_atom_Å": 1.94, "the_cell's_moment_μB": 0, "highest_filled_orbital": {"eV": 5.92, "percent_on_the_guest": 61}, "lowest_empty_orbital": {"eV": 7.56, "percent_on_the_guest": 48}}, "-3": {"nearest_atoms_Å": {"F": [2.51, 2.52, 2.97, 2.99, 3.21, 3.26], "Ca": [3.36, 3.37]}, "guest_off_its_site_Å": 0.73, "largest_move_of_a_host_atom_Å": 1.69, "the_cell's_moment_μB": 1, "moment_on_the_guest_μB": 0.28, "highest_filled_orbital": {"eV": 5.57, "percent_on_the_guest": 64}, "lowest_empty_orbital": {"eV": 6.96, "percent_on_the_guest": 57}}, "-4": {"is_settled": false, "nearest_atoms_Å": {"F": [3.1, 3.1, 3.16, 3.18, 3.25, 3.3, 3.59, 3.62], "Ca": [3.33, 3.33, 3.34, 3.36]}, "guest_off_its_site_Å": 0.77, "largest_move_of_a_host_atom_Å": 1.65, "the_cell's_moment_μB": 2, "moment_on_the_guest_μB": 0.55, "highest_filled_orbital": {"eV": 5.64, "percent_on_the_guest": 63}, "lowest_empty_orbital": {"eV": 6.83, "percent_on_the_guest": 56}}}}, "HSE06": {"moments_and_shares": "Hirshfeld's and Voronoi's, in our DFT code", "nearest_atoms_of_the_replaced_atom_Å": {"F": [2.35, 2.35, 2.35, 2.35, 2.35, 2.35, 2.35, 2.35]}, "by_charge": {"+2": {"nearest_atoms_Å": {"F": [2.17, 2.17, 2.18, 2.18, 2.18, 2.18, 2.18, 2.18]}, "guest_off_its_site_Å": 0.0, "largest_move_of_a_host_atom_Å": 0.18, "the_cell's_moment_μB": 0, "highest_filled_orbital": {"eV": -0.18, "percent_on_the_guest": 0}, "lowest_empty_orbital": {"eV": 4.71, "percent_on_the_guest": 38}}, "0": {"nearest_atoms_Å": {"F": [2.48, 2.48, 2.49, 2.49, 2.49, 2.49, 2.49, 2.49]}, "guest_off_its_site_Å": 0.01, "largest_move_of_a_host_atom_Å": 0.13, "the_cell's_moment_μB": 0, "highest_filled_orbital": {"eV": 1.87, "percent_on_the_guest": 35}, "lowest_empty_orbital": {"eV": 9.5, "percent_on_the_guest": 26}}, "-2": {"nearest_atoms_Å": {"F": [2.5, 2.51, 2.52, 2.72, 2.73, 2.74, 3.17], "Ca": [3.56]}, "guest_off_its_site_Å": 0.33, "largest_move_of_a_host_atom_Å": 1.93, "the_cell's_moment_μB": 0, "highest_filled_orbital": {"eV": 6.76, "percent_on_the_guest": 45}, "lowest_empty_orbital": {"eV": 9.05, "percent_on_the_guest": 31}}, "-3": {"nearest_atoms_Å": {"F": [2.49, 2.5, 2.99, 3.02, 3.21, 3.26], "Ca": [3.36, 3.37]}, "guest_off_its_site_Å": 0.73, "largest_move_of_a_host_atom_Å": 1.64, "the_cell's_moment_μB": 1, "moment_on_the_guest_μB": 0.53, "highest_filled_orbital": {"eV": 6.42, "percent_on_the_guest": 49}, "lowest_empty_orbital": {"eV": 8.31, "percent_on_the_guest": 44}}, "-4": {"nearest_atoms_Å": {"F": [3.04, 3.05, 3.15, 3.19, 3.25, 3.3, 3.55, 3.57], "Ca": [3.31, 3.32, 3.33, 3.35]}, "guest_off_its_site_Å": 0.78, "largest_move_of_a_host_atom_Å": 1.62, "the_cell's_moment_μB": 2, "moment_on_the_guest_μB": 1.08, "highest_filled_orbital": {"eV": 6.43, "percent_on_the_guest": 49}, "lowest_empty_orbital": {"eV": 8.13, "percent_on_the_guest": 43}}}}, "DD-RSH-CAM": {"moments_and_shares": "Hirshfeld's and Voronoi's, in our DFT code", "nearest_atoms_of_the_replaced_atom_Å": {"F": [2.35, 2.35, 2.35, 2.35, 2.35, 2.35, 2.35, 2.35]}, "by_charge": {"+2": {"nearest_atoms_Å": {"F": [2.14, 2.14, 2.15, 2.15, 2.15, 2.15, 2.15, 2.15]}, "guest_off_its_site_Å": 0.01, "largest_move_of_a_host_atom_Å": 0.21, "the_cell's_moment_μB": 0, "highest_filled_orbital": {"eV": -0.18, "percent_on_the_guest": 0}, "lowest_empty_orbital": {"eV": 9.23, "percent_on_the_guest": 41}}, "0": {"nearest_atoms_Å": {"F": [2.48, 2.48, 2.48, 2.49, 2.49, 2.49, 2.49, 2.49]}, "guest_off_its_site_Å": 0.01, "largest_move_of_a_host_atom_Å": 0.13, "the_cell's_moment_μB": 0, "highest_filled_orbital": {"eV": 2.98, "percent_on_the_guest": 44}, "lowest_empty_orbital": {"eV": 13.42, "percent_on_the_guest": 25}}, "-2": {"nearest_atoms_Å": {"F": [2.51, 2.52, 2.52, 2.76, 2.77, 2.79, 3.29], "Ca": [3.56]}, "guest_off_its_site_Å": 0.34, "largest_move_of_a_host_atom_Å": 1.87, "the_cell's_moment_μB": 0, "highest_filled_orbital": {"eV": 8.35, "percent_on_the_guest": 48}, "lowest_empty_orbital": {"eV": 12.78, "percent_on_the_guest": 33}}, "-3": {"nearest_atoms_Å": {"F": [2.5, 2.51, 3.04, 3.07, 3.3, 3.31], "Ca": [3.36, 3.37]}, "guest_off_its_site_Å": 0.72, "largest_move_of_a_host_atom_Å": 1.6, "the_cell's_moment_μB": 1, "moment_on_the_guest_μB": 0.56, "highest_filled_orbital": {"eV": 7.98, "percent_on_the_guest": 52}, "lowest_empty_orbital": {"eV": 12.05, "percent_on_the_guest": 45}}, "-4": {"nearest_atoms_Å": {"F": [3.05, 3.05, 3.22, 3.25, 3.32, 3.36, 3.51, 3.53], "Ca": [3.34, 3.34, 3.36, 3.37]}, "guest_off_its_site_Å": 0.75, "largest_move_of_a_host_atom_Å": 1.56, "the_cell's_moment_μB": 2, "moment_on_the_guest_μB": 1.12, "highest_filled_orbital": {"eV": 8.31, "percent_on_the_guest": 51}, "lowest_empty_orbital": {"eV": 11.99, "percent_on_the_guest": 43}}}}}, "structure": {"host": {"relaxed_in": "r²SCAN", "relaxed_by": "our DFT code", "cell": {"a": 5.438}, "sites": [["Ca", "4a", 0, 0, 0], ["F", "8c", 0.25, 0.25, 0.25]], "starting_structure": "a measured one from the Crystallography Open Database"}, "defect_in_r²SCAN": {"supercell_vectors_Å": [[-2.719, 5.438, 8.157], [8.157, 5.438, 2.719], [-8.157, 5.438, -2.719]], "the_16_nearest_atoms_from_the_guest_by_charge_Å": {"+2": [["F", 1.27, 1.27, 1.27], ["F", 1.26, -1.28, 1.27], ["F", -1.27, 1.28, 1.26], ["F", -1.27, -1.27, 1.26], ["F", 1.27, -1.27, -1.26], ["F", 1.27, 1.27, -1.27], ["F", -1.27, 1.27, -1.27], ["F", -1.26, -1.28, -1.27], ["Ca", 2.75, 0.0, 2.78], ["Ca", 2.78, 0.0, -2.75], ["Ca", -2.78, 0.0, 2.75], ["Ca", -2.75, 0.0, -2.78], ["Ca", 0.01, 2.78, 2.76], ["Ca", 2.76, 2.78, -0.01], ["Ca", 0.01, -2.78, 2.76], ["Ca", 2.76, -2.78, -0.01]], "+1": [["F", 1.34, -1.35, 1.34], ["F", -1.35, -1.35, 1.34], ["F", 1.34, -1.35, -1.35], ["F", 1.34, 1.36, 1.34], ["F", -1.35, -1.35, -1.35], ["F", -1.35, 1.36, 1.34], ["F", 1.34, 1.36, -1.35], ["F", -1.35, 1.36, -1.35], ["Ca", 2.74, 0.0, 2.76], ["Ca", 0.0, -2.76, 2.75], ["Ca", -2.77, 0.0, 2.74], ["Ca", 2.75, -2.76, -0.01], ["Ca", 2.76, 0.0, -2.74], ["Ca", -2.75, -2.76, 0.0], ["Ca", -0.01, -2.76, -2.76], ["Ca", 0.0, 2.77, 2.75]], "0": [["F", 1.43, 1.42, -1.42], ["F", 1.43, 1.42, 1.43], ["F", -1.42, 1.42, -1.43], ["F", 1.43, -1.43, -1.42], ["F", -1.43, 1.42, 1.43], ["F", -1.42, -1.43, -1.43], ["F", -1.43, -1.43, 1.43], ["F", 1.43, -1.43, 1.43], ["Ca", -2.73, 0.0, -2.75], ["Ca", 2.75, 0.0, -2.73], ["Ca", 0.01, 2.74, -2.74], ["Ca", -2.75, 0.0, 2.73], ["Ca", -2.74, 2.74, 0.0], ["Ca", 2.73, 0.0, 2.75], ["Ca", 0.0, 2.74, 2.74], ["Ca", -2.74, -2.75, 0.0]], "-2": [["F", 1.75, -1.28, 1.28], ["F", -1.28, 1.74, 1.3], ["F", -1.27, -1.29, -1.77], ["F", 1.68, -1.33, -1.69], ["F", -1.34, 1.67, -1.69], ["F", 1.69, 1.69, 1.36], ["F", 1.88, 1.87, -1.86], ["Ca", -2.49, -2.46, -0.1], ["Ca", -2.48, 0.09, 2.49], ["Ca", 0.07, -2.49, 2.49], ["Ca", -2.51, 2.95, -0.21], ["Ca", 2.94, 0.21, 2.53], ["Ca", -2.53, 0.19, -2.94], ["Ca", 2.96, -2.51, -0.22], ["Ca", 0.21, 2.96, 2.56], ["Ca", 0.23, -2.54, -2.98]], "-3": [["F", -0.91, 1.64, 1.67], ["F", -0.9, -1.64, -1.68], ["F", 2.14, -1.44, -1.47], ["F", 2.15, 1.47, 1.47], ["F", 2.3, -1.57, 1.6], ["F", 2.33, 1.63, -1.59], ["Ca", -2.05, -2.67, 0.08], ["Ca", -2.03, 0.1, -2.69], ["Ca", -2.03, -0.08, 2.69], ["Ca", -2.02, 2.7, -0.11], ["F", -1.6, 2.31, -2.34], ["F", -1.64, -2.3, 2.33], ["Ca", 0.59, -2.67, 2.7], ["Ca", 0.66, 2.68, -2.76], ["F", -3.46, -1.32, -1.34], ["Ca", 0.72, 2.73, 2.75]], "-4, not settled": [["F", -1.24, -1.98, -2.04], ["F", -1.31, 1.99, 1.98], ["F", 2.33, 1.52, 1.49], ["F", 2.31, -1.52, -1.56], ["F", 2.37, -1.58, 1.55], ["F", 2.39, 1.6, -1.62], ["Ca", -1.97, 2.69, -0.11], ["Ca", -2.0, -0.06, 2.67], ["Ca", -2.0, -2.67, 0.01], ["Ca", -1.97, 0.05, -2.72], ["F", -1.6, -2.28, 2.27], ["F", -1.55, 2.27, -2.35], ["Ca", 0.63, -2.64, 2.63], ["Ca", 0.71, 2.65, 2.67], ["Ca", 0.7, 2.63, -2.78], ["Ca", 0.76, -2.71, -2.78]]}}}, "notes": {"on all the methods": ["Charges from +2 to −4 were calculated, in a supercell of 60 atoms whose images lie 10.2 Å apart. There, at one mean-value k-point, away from Γ, VASP relaxed 91 defect structures with PBEsol, and then, with r²SCAN, the best at each charge that the defect held. A relaxation stops, often at its first step in the second functional, once it is predicted to gain under 4 meV more in the first or 8 meV in the second (16 after its first step), and that gain is counted. One that runs out of steps may have up to 50 meV left. The size correction (after Kumagai and Oba) uses a static permittivity of 7.2. Of the structures in PBEsol, 52 began from random distortions, at charges of +2, +1, 0, −1, −2, −3 and −4, and two of these came to no usable end. Where PBEsol left other forms near the best there, the lowest few were relaxed in r²SCAN too. Last, 13 in PBEsol began from the best structure of a nearby charge. That stage found no clearly lower state that is counted. Since the first supercell's size can decide between close structures, four more of them, at charges of −2 and −4, were relaxed in r²SCAN in a larger one too. No clearly lower state came of that.", "Only the nearest neighbours are listed, so longer bonds may be left out.", "Every value leaves out spin–orbit coupling, which in r²SCAN hardly changes the host's gap.", "The host was relaxed with its symmetry kept. On a coarser k-mesh that both codes took, VASP's gap with the supercell's PAW files differs from our DFT code's in HSE06 by −0.006 eV (−0.1%), and in DD-RSH-CAM by −0.030 eV (−0.2%).", "DD-RSH-CAM's share of exact exchange comes from the electronic permittivity in r²SCAN, and wasn't made self-consistent. Fitted to the screening in the random-phase approximation on r²SCAN's bands, its inverse range is 1.51 Å⁻¹.", "The search can still miss a lower structure. In 91 settled defects of a random sample, twelve further random starting structures at each charge that they held lowered the least energy at some Fermi level by over 0.1 eV in 11, in r²SCAN's first supercell. The median of those falls was 0.4 eV (17% of the gap), and the largest 1.9 eV. Counting unstable charges too, 27 of 424 states fell by over 0.1 eV. This record's values include no such further random structures.", "To scale any error here, 0.1 eV is 1.1% of this crystal's gap in HSE06. The tests and other runs of ours that the methods' notes cite mostly used earlier builds of the programs."], "on r²SCAN": ["Aligned by the mean electrostatic potential, HSE06's valence-band top lies 1.04 eV below r²SCAN's, and its conduction-band bottom 0.37 eV above r²SCAN's, whose gap is 8.04 eV with the supercell's settings. Unless it is said below, a deep level stays put while those edges move, so its depth changes by that edge's shift.", "With r²SCAN, VASP also relaxed the states that are stable or nearly so in a larger supercell, of 117 atoms whose images lie 12.8 Å apart, and corrected them likewise. That changed their energies by +0.13 eV at +2, +0.06 eV at +1, −0.01 eV at 0, −0.03 eV at −1, 0.00 eV at −2, +0.06 eV at −3 and +0.07 eV at −4. The results include those changes, while the structures and the relaxation that follows a capture are the first cell's. Any other charge takes the change of the nearest one that was repeated. Counting from the valence-band top, the first cell alone gave (+2/+1) at 2.64 eV; (+1/0) at 2.74 eV; (0/−2) at 8.40 eV; (−2/−3) at 8.60 eV; (−3/−4) at 9.16 eV.", "The level (0/−2) takes more than one electron at once (negative U), and there the charge −1 lies 0.26 eV higher.", "At a charge of +2, it has 8 F at 2.20 Å, where Ca had 8 F at 2.35 Å. At a charge of +1, with one unpaired electron and 39% of the atoms' spin on one Pb, it has 8 F at 2.34 Å, where Ca had 8 F at 2.35 Å. At a charge of 0, it has 8 F at 2.47 Å, where Ca had 8 F at 2.35 Å. At a charge of −2, it has 6 F at 2.52 to 2.75 Å, where Ca had 8 F at 2.35 Å (of which 2 F are now 3.24 to 3.93 Å away), and lies 0.4 Å off the site, and one F atom has moved 1.9 Å away from the defect's site. At a charge of −3, with one unpaired electron and 63% of the atoms' spin on one Pb, it has 4 F at 2.51 to 2.99 Å, where Ca had 8 F at 2.35 Å (of which 4 F are now 3.21 to 3.66 Å away), and lies 0.7 Å off the site, and 2 F atoms have moved 1.7 Å away from the defect's site.", "At a charge of +1 the defect can capture an electron from the conduction-band bottom, which frees 6.77 eV. The atoms then move, by 2.0 amu^½ Å in mass-weighted distance, and give 1.75 eV to phonons, so the emission peaks at 5.02 eV. Of that relaxation, 0.66 eV is the correction for the cell's size, mostly for the ions' polarisation beyond it. The motion and its forces are only those within the cell. By the forces that set off that motion, the phonons' mean energy is 54 meV, and so the Huang–Rhys factor is 32. That makes the band 0.72 eV wide at half its height in the cold, and 0.82 eV at 300 K. The two states' parabolas cross 3.6 eV up, which is the classical barrier to capture without light. Any error in HSE06's gap passes into these energies. Stiff modes rule the phonons' mean energy, so the Huang–Rhys factor is a lower bound. In our tests of an earlier version of this method in GaN, emission peaks were 0.15 to 0.9 eV too low, or 4 to 26% of its gap.", "The spin isn't settled, since in the first supercell, with no unpaired electrons the charge of −4 lies only about 0.05 eV higher than with two. Spin–orbit coupling is left out, and could move a level in the 6p shell of Pb by half an eV or more, though hardly one in its 6s shell. That near the conduction-band bottom, and at so high a charge, (−3/−4) may not lie in the gap at all, given the error of the correction for the cell's size. The search stops at a charge of −4, though the defect may have room for more electrons. So a level may be missing, and the formation energy too high where the Fermi level is high.", "F₂ is taken as no richer than at 1000 K and 1 bar, and all else is at 0 K. With the Fermi level less than 2.47 eV above the valence-band top, or less than 0.88 eV below the conduction-band bottom, its energy is below zero, so it would form until it had pushed the Fermi level back.", "The size correction reaches 3.2 eV in the first supercell, so the energy at a charge of −3 and −4 is less sure. The level (−3/−4) lies inside r²SCAN's own conduction band, and would leave the gap if it moved with that edge to HSE06's. The charge +1 is stable by only 0.06 eV, which is within this method's error, so it may not be stable at all. Its structure at a charge of −4 isn't described here, and may differ by bonds that are broken or made. HSE06 often makes so wide a gap too narrow, by a few tenths of an eV or, in the widest, by over 2 eV, so levels may lie further from one edge or both than is given, and one just inside the true gap may be missed. The edges' error also passes into the formation energies of charged states, and of those with a shallow or localised carrier.", "The chemical potentials rest on energies at 0 K in r²SCAN, by our DFT code, of the elements, the host and any competing phases, each relaxed within its symmetry and searched for lower magnetic states in small cells. Those phases were picked from lists of known and predicted crystals by earlier calculations and learned potentials' estimates, so one may have been missed. Unmeasured cells that seem to be only the host with a little of the guest weren't counted.", "The formation energy depends only on the difference between the two chemical potentials, and other pairs may give the same."], "on HSE06": ["Our DFT code then relaxed the perfect cell and eight of the defect's structures in HSE06, on the same lattice. The perfect cell's atoms hardly moved. The valence-band top is the perfect cell's highest level, moved by HSE06's step from its k-point to the true top, and the gap of 9.4 eV is HSE06's by our DFT code.", "At each structure's end our DFT code searched for a lower electronic state, with the net spin free. The atoms were held in that search, so it can miss a state that is lower only once they have moved. For the states that count it found none more than 0.03 eV lower.", "With r²SCAN, VASP also relaxed the states that are stable or nearly so in a larger supercell, of 117 atoms whose images lie 12.8 Å apart, and corrected them likewise. That changed their energies by +0.13 eV at +2, +0.06 eV at +1, −0.01 eV at 0, −0.03 eV at −1, 0.00 eV at −2, +0.06 eV at −3 and +0.07 eV at −4. HSE06 wasn't run in that cell, and its energies at those charges are given the same changes. Any other charge takes the change of the nearest one that was repeated.", "As the Fermi level rises through the gap, the defect's charge goes from +2 to 0, then −2, then −3, then −4. (+2/0) lies 2.68 eV above the valence-band top and 6.77 eV below the conduction-band bottom. It takes more than one electron at once, but there the charge +1 lies 0.09 eV higher, so near that a negative U isn't shown. (0/−2) lies 8.45 eV above the valence-band top and 1.00 eV below the conduction-band bottom. It takes more than one electron at once (negative U), and there the charge −1 lies 0.21 eV higher. (−2/−3) lies 8.77 eV above the valence-band top and 0.68 eV below the conduction-band bottom. (−3/−4) lies 9.13 eV above the valence-band top and 0.31 eV below the conduction-band bottom.", "Counting from the valence-band top, the study from r²SCAN's energies, in the same gap, has (+2/+1) at 2.56 eV; (+1/0) at 2.68 eV; (0/−2) at 8.41 eV; (−2/−3) at 8.66 eV; (−3/−4) at 9.17 eV.", "At a charge of +2, it has 8 F at 2.18 Å, where Ca had 8 F at 2.35 Å. At a charge of 0, it has 8 F at 2.49 Å, where Ca had 8 F at 2.35 Å. At a charge of −2, it has 6 F at 2.50 to 2.74 Å, where Ca had 8 F at 2.35 Å (of which 2 F are now 3.17 to 3.96 Å away), and lies 0.3 Å off the site, and one F atom has moved 1.9 Å away from the defect's site. At a charge of −3, with one unpaired electron and 53% of the atoms' spin on one Pb, it has 4 F at 2.49 to 3.02 Å, where Ca had 8 F at 2.35 Å (of which 4 F are now 3.21 to 3.61 Å away), and lies 0.7 Å off the site, and 2 F atoms have moved 1.6 Å away from the defect's site. At a charge of −4, with two unpaired electrons and 54% of the atoms' spin on one Pb, it has 8 F at 3.04 to 3.57 Å and 4 Ca at 3.31 to 3.35 Å, where Ca had 8 F at 2.35 Å, and lies 0.8 Å off the site, and 2 F atoms have moved 1.6 Å away from the defect's site.", "The defect's own relaxation in HSE06 gained 0.03 eV at +2, 0.01 eV at +1, 0.00 eV at 0, 0.01 eV at −1, 0.02 eV at −2, 0.02 eV at −3 and 0.04 eV at −4.", "The following capture's numbers are only for information, and aren't settled, since one of its two states isn't counted as stable. At a charge of +2 the defect can capture an electron from the conduction-band bottom, which frees 6.68 eV. The atoms then move, by 2.1 amu^½ Å in mass-weighted distance, and give 2.04 eV to phonons, so the emission peaks at 4.64 eV. Of that relaxation, 0.63 eV is the correction for the cell's size, mostly for the ions' polarisation beyond it. The motion and its forces are only those within the cell. By the forces that set off that motion, the phonons' mean energy is 60 meV, and so the Huang–Rhys factor is 34. That makes the band 0.82 eV wide at half its height in the cold, and 0.91 eV at 300 K. The two states' parabolas cross 2.6 eV up, which is the classical barrier to capture without light. Any error in HSE06's gap passes into these energies. This capture is at the level (+2/+1), 2.77 eV above the valence-band top and 6.68 eV below the conduction-band bottom. That isn't among the levels above, since the state at a charge of +1 misses being stable by 0.09 eV where it comes nearest. In that state, with one unpaired electron and 39% of the atoms' spin on one Pb, it has 8 F at 2.32 Å, where Ca had 8 F at 2.35 Å.", "Spin–orbit coupling is left out, and could move a level in the 6p shell of Pb by half an eV or more, though hardly one in its 6s shell. The search stops at a charge of −4, though the defect may have room for more electrons. So a level may be missing where the Fermi level is high.", "HSE06 often makes so wide a gap too narrow, by a few tenths of an eV or, in the widest, by over 2 eV, so levels may lie further from one edge or both than is given, and one just inside the true gap may be missed."], "on DD-RSH-CAM": ["Our DFT code then relaxed the perfect cell and eight of the defect's structures in DD-RSH-CAM, on the same lattice. The perfect cell's atoms hardly moved. The valence-band top is the perfect cell's highest level, moved by DD-RSH-CAM's step from its k-point to the true top, and the gap of 13.3 eV is DD-RSH-CAM's by our DFT code. DD-RSH-CAM's share of exact exchange falls from 100% at short range to 46% at long range, which is the inverse of the crystal's electronic permittivity, and is half way between at 0.3 Å.", "At each structure's end our DFT code searched for a lower electronic state, with the net spin free. The atoms were held in that search, so it can miss a state that is lower only once they have moved. For the states that count it found none more than 0.03 eV lower.", "With r²SCAN, VASP also relaxed the states that are stable or nearly so in a larger supercell, of 117 atoms whose images lie 12.8 Å apart, and corrected them likewise. That changed their energies by +0.13 eV at +2, +0.06 eV at +1, −0.01 eV at 0, −0.03 eV at −1, 0.00 eV at −2, +0.06 eV at −3 and +0.07 eV at −4. DD-RSH-CAM wasn't run in that cell, and its energies at those charges are given the same changes. Any other charge takes the change of the nearest one that was repeated.", "As the Fermi level rises through the gap, the defect's charge goes from +2 to 0, then −2, then −3, then −4. (+2/0) lies 5.52 eV above the valence-band top and 7.82 eV below the conduction-band bottom. It takes more than one electron at once (negative U), and there the charge +1 lies 0.28 eV higher. (0/−2) lies 11.20 eV above the valence-band top and 2.15 eV below the conduction-band bottom. It takes more than one electron at once (negative U), and there the charge −1 lies 0.13 eV higher. (−2/−3) lies 11.44 eV above the valence-band top and 1.91 eV below the conduction-band bottom. (−3/−4) lies 11.93 eV above the valence-band top and 1.42 eV below the conduction-band bottom.", "Counting from the valence-band top, the study from r²SCAN's energies, in HSE06's gap of 9.4 eV, has (+2/+1) at 2.56 eV; (+1/0) at 2.68 eV; (0/−2) at 8.41 eV; (−2/−3) at 8.66 eV; (−3/−4) at 9.17 eV. That puts (+2/+1) 6.88 eV, (+1/0) 6.77 eV, (0/−2) 1.04 eV, (−2/−3) 0.79 eV and (−3/−4) 0.27 eV below HSE06's conduction-band bottom.", "At a charge of +2, it has 8 F at 2.15 Å, where Ca had 8 F at 2.35 Å. At a charge of 0, it has 8 F at 2.49 Å, where Ca had 8 F at 2.35 Å. At a charge of −2, it has 6 F at 2.51 to 2.79 Å, where Ca had 8 F at 2.35 Å (of which 2 F are now 3.29 to 3.89 Å away), and lies 0.3 Å off the site, and one F atom has moved 1.9 Å away from the defect's site. At a charge of −3, with one unpaired electron and 56% of the atoms' spin on one Pb, it has 3 F at 2.50 to 3.04 Å, where Ca had 8 F at 2.35 Å (of which 5 F are now 3.07 to 3.60 Å away), and lies 0.7 Å off the site, and 2 F atoms have moved 1.6 Å away from the defect's site. At a charge of −4, with two unpaired electrons and 56% of the atoms' spin on one Pb, it has 8 F at 3.05 to 3.53 Å and 4 Ca at 3.34 to 3.37 Å, where Ca had 8 F at 2.35 Å, and lies 0.8 Å off the site, and 2 F atoms have moved 1.5 to 1.6 Å away from the defect's site.", "The defect's own relaxation in DD-RSH-CAM gained 0.22 eV at +2, 0.06 eV at +1, 0.00 eV at 0, 0.02 eV at −1, 0.06 eV at −2, 0.07 eV at −3 and 0.09 eV at −4.", "The following capture's numbers are only for information, and aren't settled, since one of its two states isn't counted as stable. At a charge of +2 the defect can capture an electron from the conduction-band bottom, which frees 7.54 eV. The atoms then move, by 2.2 amu^½ Å in mass-weighted distance, and give 2.30 eV to phonons, so the emission peaks at 5.25 eV. Of that relaxation, 0.64 eV is the correction for the cell's size, mostly for the ions' polarisation beyond it. The motion and its forces are only those within the cell. By the forces that set off that motion, the phonons' mean energy is 63 meV, and so the Huang–Rhys factor is 37. That makes the band 0.89 eV wide at half its height in the cold, and 0.98 eV at 300 K. The two states' parabolas cross 3.0 eV up, which is the classical barrier to capture without light. Any error in DD-RSH-CAM's gap passes into these energies. This capture is at the level (+2/+1), 5.80 eV above the valence-band top and 7.54 eV below the conduction-band bottom. That isn't among the levels above, since the state at a charge of +1 misses being stable by 0.28 eV where it comes nearest. In that state, with one unpaired electron and 46% of the atoms' spin on one Pb, it has 8 F at 2.30 Å, where Ca had 8 F at 2.35 Å.", "Spin–orbit coupling is left out, and could move a level in the 6p shell of Pb by half an eV or more, though hardly one in its 6s shell. The search stops at a charge of −4, though the defect may have room for more electrons. So a level may be missing where the Fermi level is high.", "In our tests on seven alkali halides, DD-RSH-CAM's gap was within 0.45 eV of the measured one in five, and 0.8 and 1.3 eV too wide in the two fluorides. So this gap may be too wide, and levels may lie nearer one edge or both than is given."]}, "run_times": ["HSE06 single point, with a search for lower states, in our DFT code, 2 runs (60 atoms): 194 to 416 s each on 8 vCPUs (AMD EPYC, Intel Xeon).", "HSE06 relaxation, with a search for lower states, in our DFT code, 9 runs (60 atoms): 82 to 843 s each on 8 vCPUs (AMD EPYC, Intel Xeon).", "HSE06 band edges of the host in our DFT code (3 atoms): 7 s on 16 vCPUs (AMD EPYC).", "DD-RSH-CAM single point, with a search for lower states, in our DFT code, 2 runs (60 atoms): 270 to 366 s each on 8 vCPUs (AMD EPYC).", "DD-RSH-CAM relaxation, with a search for lower states, in our DFT code, 9 runs (60 atoms): 139 to 4,237 s each on 8 vCPUs (AMD EPYC, Intel Xeon).", "DD-RSH-CAM band edges of the host in our DFT code (3 atoms): 8 s on 16 vCPUs (AMD EPYC).", "HSE06 single point of a reference in our DFT code, 2 runs (1 atoms): 13 to 18 s each on 8 vCPUs (AMD EPYC).", "r²SCAN single point, with a search for lower states, in our DFT code, 7 runs (60 atoms): 30 to 138 s each on 8 vCPUs (AMD EPYC, Intel Xeon).", "r²SCAN single point of a reference in our DFT code, 2 runs (1 atoms): 3 to 5 s each on 8 vCPUs (AMD EPYC).", "G₀W₀ of the host in our DFT code (3 atoms): 6 s on 16 vCPUs (AMD EPYC).", "G₀W₀ of a doped supercell in our DFT code, 3 runs (60 atoms): 170 to 629 s each on 16 vCPUs (Intel Xeon)."]}